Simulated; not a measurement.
{"formula": "Hg2CrPaO6", "space_group": "R-3", "property": "electric field gradients and quadrupole couplings", "method": {"name": "r²SCAN+U (U = 1 eV on Cr)", "program": "dft", "known_error": "These runs use the DFT code's usual PAW data, as the ground state did."}, "notes": ["The gradients are for atoms at rest. Vzz is the tensor's principal value of largest size. A coupling is the size of eQVzz/h, for the isotope's tabulated quadrupole moment Q (Stone, IAEA, INDC(NDS)-0833, 2021).", "Spin–orbit coupling is left out, which can move the gradients at and beside Hg and Pa. In our tests it moved some heavy elements' by next to nothing, and Bi's in Bi₂Se₃ by over half.", "We haven't compared a gradient at Hg with measurement, so the known error doesn't cover it.", "The gradients are those of the magnetic state, whose order, uneven filling of the orbitals or slight distortion can give a site a gradient or an asymmetry that the structure's symmetry forbids. Where it makes a site's atoms differ, the largest is given. An NQR line leaves out the hyperfine field of that order, which would split it.", "The remaining notes are on the crystal's structure and ground state.", "Few compounds of Pa have been made, so a missing competing phase is likelier than usual.", "In our tests on oxides, the gap in r²SCAN with a U missed measured ones by 0.5 eV on average, and was about as often too wide as too narrow.", "r²SCAN+U can choose the wrong magnetic order, or give one to a crystal that really has none."], "values": {"sites": {"Hg": {"Vzz_1e21_V_per_m2": 39.9, "asymmetry": 0.0, "Vzz_axis": "along c", "isotope": "201Hg", "quadrupole_coupling_size_MHz": 374, "highest_NQR_line_MHz": 187}, "Cr": {"Vzz_1e21_V_per_m2": -0.29, "asymmetry": 0.03, "isotope": "53Cr", "quadrupole_coupling_size_MHz": 1.07, "highest_NQR_line_MHz": 0.533}, "Pa": {"Vzz_1e21_V_per_m2": null}, "O": {"Vzz_1e21_V_per_m2": 5.46, "asymmetry": 0.65, "isotope": "17O", "quadrupole_coupling_size_MHz": 3.38, "highest_NQR_line_MHz": 0.947}}}, "structure": {"cell": {"a": 5.587, "c": 14.476}, "sites": [["Hg", "6c", 0, 0, 0.2557], ["Cr", "3a", 0, 0, 0], ["Pa", "3b", 0, 0, 0.5], ["O", "18f", 0.0157, 0.4054, 0.7457]], "relaxed_in": "r²SCAN+U (U = 1 eV on Cr)", "starting_structure": "a calculated one from the Alexandria database"}, "ground_state": {"method": "r²SCAN+U", "program": "dft", "energy_above_hull_meV_per_atom": 75, "magnetic_order": "antiferromagnetic"}, "notes_on_the_results": {"notes": ["In 10²¹ V/m², Vzz comes out as −9.99 (asymmetry 0.00) at Pa. That isn't given as a value, since the f shell may be partly filled, and this calculation can't be relied on for which of its orbitals are filled."]}, "run_times": {"this_property": ["r²SCAN+U single point with electric field gradients (20 atoms, 162 k-points, spin-polarised): 78 s on 16 vCPUs (Intel Xeon)."]}}